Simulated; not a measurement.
{"formula": "TlCuTiTe3", "space_group": "P2_1/m", "property": "Bader charges", "method": {"name": "r²SCAN+rVV10, with Bader's analysis of the density", "program": "our DFT code", "known_error": "In our tests on over 100 crystals, our DFT code's and VASP's mean charges of an element differed by 0.01 e in the median, and by about 0.3 e at most, in perchlorates, where our DFT code's match a calculation with all the electrons."}, "notes": ["Sites are numbered by element in the order of the structure's list, and are given only where an element's atoms differ by 0.05 e or more.", "A Bader charge is not an oxidation state: in a salt it's usually smaller, and in an alloy it also counts how the atoms share the space.", "Our own script averages the atoms' charges, and gives any maximum of the density on a bond between two like atoms of a non-metal or metalloid to those atoms.", "The values leave out spin–orbit coupling.", "The remaining notes are on the crystal's structure and ground state.", "The ground state's two gaps alone don't show whether spin–orbit coupling has inverted the bands.", "r²SCAN+rVV10 puts Cu's and Ag's filled d levels too high, so such a compound's gap is typically 0.6 to 1.1 eV too narrow, and can close."], "structure": {"cell": {"a": 8.504, "b": 3.973, "c": 10.364, "beta": 112.23}, "sites": [["Tl", "2e", 0.2195, 0.25, 0.2115], ["Cu", "2e", 0.4222, 0.25, 0.8994], ["Ti", "2e", 0.79, 0.25, 0.3255], ["Te", "2e", 0.4247, 0.25, 0.6509], ["Te", "2e", 0.7509, 0.25, 0.0563], ["Te", "2e", 0.9548, 0.25, 0.6222]], "relaxed_in": "r²SCAN+rVV10", "starting_structure": "a calculated one from the Materials Project"}, "values": {"mean_charges_e": {"Tl": 0.5, "Cu": 0.15, "Ti": 1.5, "Te": -0.72}, "charges_of_unlike_sites_e": {"Te1": -0.74, "Te2": -0.62, "Te3": -0.79}, "mean_basin_volumes_Å3": {"Tl": 30.2, "Cu": 14.7, "Ti": 11.0, "Te": 35.4}}, "ground_state": {"method": "r²SCAN+rVV10", "program": "our DFT code", "energy_above_hull_meV_per_atom": 0, "magnetic_order": "none"}, "run_times": {"this_property": ["Our DFT code, r²SCAN+rVV10 single point with Bader charges (12 atoms, 120 k-points): 15 s on 16 vCPUs (AMD EPYC)."]}}